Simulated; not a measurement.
{"formula": "ZrCuZn", "space_group": "Immm", "property": "relaxed structure and formation energy", "method": {"name": "r²SCAN", "program": "dft", "known_error": "On alloys and other crystals with few anions or none in our tests, it missed measured formation enthalpies by 0.05 eV per atom and volumes by 1.5% on average. Its competing phases and elements may have used any of our builds. Put on one zero, their energies agreed within 0.13 meV per atom in nine of ten, but about one magnetic run in fifty ended in another state."}, "notes": ["The hull is built from a list of measured and predicted phases of these elements, in the same method. Most of those were relaxed by a learned potential and then loosely by DFT, which in a few left the potential's cell as it was.", "In our tests the cohesive energies of 22 transition metals missed by 0.4 eV per atom on average, and a compound carries its elements' errors in proportion.", "The states at the Fermi level are averaged over about 0.1 eV.", "The formation energy is relative to ω-Zr (lower in r²SCAN than its usual form), fcc Cu and hcp Zn."], "caution": "Some of these results are doubtful; see the notes after them.", "values": {"formation_energy_eV_per_atom": -0.237, "energy_above_hull_meV_per_atom": 49, "cohesive_energy_eV_per_atom": 3.92, "band_gap_eV": 0.0, "states_at_fermi_level_per_eV_per_atom": 0.53, "unenhanced_sommerfeld_coefficient_mJ_per_K2_per_mol_of_atoms": 1.25, "density_g_per_cm3": 7.71, "volume_Å3_per_atom": 15.8, "magnetic_order": "none", "dimensions_of_bonding": 3, "is_polar": false, "nearest_neighbours_Å": {"Cu–Zn": 2.53, "Zr–Zr": 2.8}, "neighbours": {"Zr": "2 Zr at 2.80 and 2.88 Å, 6 Cu (4 at 2.89 and 2 at 2.92 Å) and 6 Zn (2 at 2.89 and 4 at 2.92 Å)", "Cu": "4 Zn (2 at 2.53 and 2 at 2.84 Å), 1 Cu at 2.54 Å and 6 Zr (4 at 2.89 and 2 at 2.92 Å)", "Zn": "4 Cu (2 at 2.53 and 2 at 2.84 Å), 1 Zn at 2.56 Å and 6 Zr (2 at 2.89 and 4 at 2.92 Å)"}, "lowest_mixture_of_other_formulas": [{"formula": "Zr3Cu2Zn4", "space_group": "P-6", "share_of_atoms": 0.75, "formation_energy_eV_per_atom": -0.321, "structure_is_from": "our own calculations"}, {"formula": "Zr3Cu8", "space_group": "Pnma", "share_of_atoms": 0.141, "formation_energy_eV_per_atom": -0.181, "structure_is_from": "the Materials Project"}, {"formula": "Zr7Cu10", "space_group": "Cmce", "share_of_atoms": 0.109, "formation_energy_eV_per_atom": -0.183, "structure_is_from": "the Materials Project"}], "energy_above_that_mixture_meV_per_atom": 49}, "structure": {"cell": {"a": 4.376, "b": 5.686, "c": 7.62}, "sites": [["Zr", "4g", 0, 0.2536, 0], ["Cu", "4i", 0, 0, 0.3336], ["Zn", "4j", 0.5, 0, 0.168]], "relaxed_in": "r²SCAN", "before_relaxation": {"source": "a calculated one from the Alexandria database", "space_group": "Immm", "cell": {"a": 4.422, "b": 5.719, "c": 7.707}, "sites": [["Zr", "4g", 0, 0.2526, 0], ["Cu", "4i", 0, 0, 0.3339], ["Zn", "4j", 0.5, 0, 0.1684]]}}, "notes_on_the_results": {"notes": ["DFT reaches this structure both by itself and after a learned potential has taken the relaxation's first steps. No distortion of lower symmetry was looked for, except any that an order of spins or orbitals brings, so the crystal may be unstable against one.", "Another structure of this formula, one from Alexandria in space group P-62m, lies 45 meV per atom below the crystal. That structure has a formation energy of −0.282 eV per atom and 16.1 Å³ per atom, and is listed with 9 atoms in its primitive cell. On its own mesh of k-points, that structure's gap is zero in r²SCAN.", "No lower state came from starting with parallel or opposed spins."]}, "run_times": {"relaxation_and_ground_state": ["The learned potential PET-MAD, first guess at the structure, which DFT may not use (6 atoms): 12 s on 4 vCPUs (AMD EPYC).", "r²SCAN single point, 11 runs: from 6 s (6 atoms, 384 k-points, light settings) to 44 s (12 atoms, 180 k-points, spin-polarised, light settings) on 4 vCPUs, summing to 3.2 min.", "r²SCAN single point, 2 runs (12 atoms, spin-polarised, light settings): 7 s (180 k-points) and 15 s (192 k-points) on 16 vCPUs.", "r²SCAN relaxation, 2 runs (6 atoms): 5 s (576 k-points, 4 steps) and 7 s (500 k-points, 10 steps) on 16 vCPUs (AMD EPYC).", "r²SCAN relaxation (6 atoms, 144 k-points, 4 steps): 15 s on 4 vCPUs (Intel Xeon).", "r²SCAN single point with band energies (6 atoms, 576 k-points, bands at 356 k-points): 12 s on 16 vCPUs (Intel Xeon).", "Together these used 27 vCPU-minutes."]}}